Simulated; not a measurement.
{"formula": "K3ThU2O9", "space_group": "P3m1", "property": "Bader charges", "method": {"name": "r²SCAN+U (U = 1 eV on uranium), with Bader's analysis of the density", "program": "our DFT code", "known_error": "In our tests on over 100 crystals, our DFT code's and VASP's mean charges of an element differed by 0.01 e in the median, and by about 0.3 e at most, in perchlorates, where our DFT code's match a calculation with all the electrons."}, "notes": ["Sites are numbered by element in the order of the structure's list, and are given only where an element's atoms differ by 0.05 e or more.", "A Bader charge is not an oxidation state: in a salt it's usually smaller, and in an alloy it also counts how the atoms share the space.", "Our own script averages the atoms' charges, and gives any maximum of the density on a bond between two like atoms of a non-metal or metalloid to those atoms.", "The values leave out spin–orbit coupling.", "The remaining notes are on the crystal's structure and ground state.", "The ground state's moments on uranium are the spins alone, without the orbital moments that spin–orbit coupling brings. The real moments on uranium, and their order, may be quite different, or they may vanish.", "In our tests on UO₂, CeO₂ and CeF₃, the gap in r²SCAN+U was about 1 to 3 eV too narrow (against the measured gaps in Chen and Kaltsoyannis, J. Phys. Chem. C 126, 11426, 2022; Lukens et al., Chemical Science, 2023; and Itoh et al., Journal of Luminescence, 2009).", "With spin–orbit coupling a gap in r²SCAN+U is usually too narrow, so it needn't be nearer the real one than the gap without.", "r²SCAN+U can choose the wrong magnetic order, or give one to a crystal that really has none.", "With a U, an order of the f orbitals can distort a crystal far more than it really does."], "caution": "The crystal's structure or ground state is in some doubt; see the notes after the results.", "structure": {"cell": {"a": 6.169, "c": 7.564}, "sites": [["K", "1a", 0, 0, 0], ["K", "1b", "1/3", "2/3", 0.3276], ["K", "1c", "2/3", "1/3", 0.6637], ["Th", "1a", 0, 0, 0.4963], ["U", "1b", "1/3", "2/3", 0.8355], ["U", "1c", "2/3", "1/3", 0.1613], ["O", "3d", 0.1756, 0.8244, 0.678], ["O", "3d", 0.4961, 0.5039, 0.9941], ["O", "3d", 0.8273, 0.1727, 0.3217]], "relaxed_in": "r²SCAN+U (U = 1 eV on uranium)", "starting_structure": "a calculated one from the Alexandria database"}, "values": {"mean_charges_e": {"K": 0.86, "Th": 2.75, "U": 2.93, "O": -1.24}, "charges_of_unlike_sites_e": {"U1": 3.02, "U2": 2.83, "O1": -1.24, "O2": -1.2, "O3": -1.29}, "mean_basin_volumes_Å3": {"K": 19.0, "Th": 18.0, "U": 14.8, "O": 16.1}}, "ground_state": {"method": "r²SCAN+U", "program": "our DFT code", "energy_above_hull_meV_per_atom": 52, "magnetic_order": "ferromagnetic", "kind_of_order_is_decided_in_this_method": false}, "notes_on_the_results": {"notes": ["The remaining notes are on the crystal's structure and ground state.", "The crystal's structure is within 0.1 Å of space group P-3m1.", "The crystal's relaxation began in space group P-3m1 with 15 atoms in the primitive cell, and didn't keep that symmetry.", "The magnetic order is undecided, since the lowest states are too close to rank with confidence."]}, "run_times": {"this_property": ["Our DFT code, r²SCAN+U single point with Bader charges (15 atoms, 144 k-points, spin-polarised): 2.5 min on 4 vCPUs (Intel Xeon)."]}}